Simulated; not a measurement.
{"formula": "KLi6TaO6", "space_group": "R-3m", "property": "refractive index and optical absorption", "method": {"name": "r²SCAN by independent particles, moved to HSE06's gap, without excitons, local fields, phonons or spin–orbit coupling", "program": "dft", "known_error": "In our tests on 54 crystals with direct gaps over 1.2 eV, it missed the refractive index measured below the gap by 3% on average, while Abbe numbers were about a quarter too high, and absorption near the edge was often only half the measured."}, "notes": ["The onsets share the error of HSE06's gap. In our tests on 35 oxides of early transition metals to which it gave over 4 eV, HSE06's gap was always wider than the measured one, mostly an edge of absorption, by 1.0 eV on average.", "The remaining notes are on the crystal's structure and ground state.", "In a wide-gap oxide of Ti, V, Nb, Ta, Mo or W, the gap in r²SCAN is typically 0 to 15% below the measured edge of absorption, by our tests."], "values": {"refractive_index_at_long_wavelengths": 1.78, "electronic_permittivity": 3.16, "refractive_index_at_589_nm": 1.8, "refractive_index_at_589_nm_by_polarisation": {"across c": 1.82, "along c": 1.78}, "birefringence_at_long_wavelengths": 0.035, "birefringence_at_589_nm": 0.038, "abbe_number": 44, "onset_of_direct_absorption_at_1_per_μm_eV": 6.52, "onset_above_band_gap_eV": 0.33, "onset_of_direct_absorption_at_10_per_μm_eV": 6.64, "direct_absorption_at_589_nm_per_μm": 0, "efficiency_of_an_ideal_solar_cell_0.5_μm_thick_by_direct_absorption_percent": 0.0}, "structure": {"cell": {"a": 8.191, "c": 7.188}, "sites": [["K", "3a", 0, 0, 0], ["Li", "18g", 0.3441, 0, 0.5], ["Ta", "3b", 0, 0, 0.5], ["O", "18h", 0.1187, 0.8813, 0.6531]], "relaxed_in": "r²SCAN", "starting_structure": "a calculated one from the Materials Project"}, "ground_state": {"method": "r²SCAN", "program": "dft", "energy_above_hull_meV_per_atom": 0, "magnetic_order": "none"}, "notes_on_the_results": {"notes": ["Every transition is moved up by 1.14 eV, which makes the least direct gap 6.34 eV, as in HSE06. The band gap in HSE06 is 6.19 eV, and without phonons nothing is absorbed between the two.", "The transition across r²SCAN's least direct gap, at Γ, is forbidden or nearly so: its Kane energy 2|p|²/m is under 0.01 eV. The first transition at that point whose mean Kane energy is 1 eV or more lies 0.37 eV higher.", "The polarisations' onsets lie close together: their spread, from where one reaches 1 per μm to where all do, is 0.06 eV.", "Up to 13 eV, the mean ε₂, smoothed, has peaks of 5.0 at 7.4 eV and 4.4 at 10.4 eV.", "Spin–orbit coupling, which is left out, narrows the band gap by 0.08 eV, but hardly changes the least direct one."]}, "run_times": {"this_property": ["HSE06 single point with band energies (14 atoms, 54 k-points, bands at 4 k-points): 15 s on 16 vCPUs (AMD EPYC).", "r²SCAN single point with independent-particle optics, 2 runs (14 atoms, 144 k-points): 9 s (1 k-point for the optics, 29 empty bands) and 4.9 min (40 empty bands) on 4 vCPUs (AMD EPYC).", "Together these used 24 vCPU-minutes."]}}